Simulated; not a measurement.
{"formula": "SrTaO2N", "space_group": "Cc", "property": "lattice thermal conductivity", "of": {"temperature_K": 300}, "method": {"name": "the phonons' Boltzmann equation with three-phonon, four-phonon and isotope scattering, and wave-like tunnelling between branches, on forces from r²SCAN", "program": "The DFT code, phono3py 4.13 and FourPhonon 1.3, with our own scripts for the force constants", "known_error": "In our test of r²SCAN near 300 K on 44 crystals that are bonded in three dimensions, it lay typically 13% above single crystals' measured values and 50% above polycrystals', and one in ten was off by a factor of 2."}, "notes": ["The crystal is taken as perfectly ordered, and any mixing of its elements on one kind of site, as in a solid solution, would usually lower the conductivity, and greatly if their masses differ widely.", "The conductivity is a mean over directions, for the perfect lattice as it is at 0 K, whether or not that survives to this temperature.", "The force constants were fitted to the forces in 142 randomly displaced supercells, with Born charges found by perturbation theory with r²SCAN.", "The strongest bonds set the cubic forces' share, which says little of a loosely held atom.", "The carriers' medians are weighted by the heat that each mode carries, and that of the free path needn't be the product of the other two. These medians follow whichever modes still carry the heat, so more scattering can raise them.", "Branches are counted from the lowest at each wavevector.", "The phonons' mesh has 810 wavevectors, and a listed mode's share of the heat is that of all its equivalent wavevectors together. The modes nearest Γ also stand for the longer waves that the mesh misses, so their shares, and those of the lowest frequencies, depend on the mesh.", "Tunnelling between branches is in the conductivity, and is left out of the shares of the heat and of the medians.", "An element's sites are numbered in the order in which the structure lists them.", "Wavevectors q are in the reciprocal axes of the conventional cell.", "The values leave out spin–orbit coupling.", "The remaining notes are on the crystal's structure and ground state.", "The gap in r²SCAN is typically 20 to 30% too narrow, by our tests."], "values": {"conductivity_W_per_m_K": 4.5, "conductivity_by_axis_W_per_m_K": {"a": 5.0, "b": 3.9, "c": 4.8}, "isotopically_pure_conductivity_W_per_m_K": 4.5, "conductivity_in_100_nm_grains_W_per_m_K": 3.8, "conductivity_by_axis_within_one_100_nm_grain_W_per_m_K": {"a": 4.2, "b": 3.4, "c": 4.0}, "frequency_below_which_heat_is_carried_in_100_nm_grains_cm-1": {"50%": 129, "90%": 398}, "percent_of_heat_by_the_lowest_three_branches_in_100_nm_grains": 41, "lattice_thermal_diffusivity_mm2_per_s": 1.8, "isochoric_heat_capacity_MJ_per_m3_K": 2.51, "heat_carriers": {"median_free_path_nm": 5.8, "median_speed_km_per_s": 2.8, "median_lifetime_ps": 3.1, "percent_of_heat_capacity_that_carries_half_the_heat": 4.6}, "frequency_below_which_heat_is_carried_cm-1": {"50%": 99, "90%": 377}, "percent_of_heat_by_frequency_cm-1": {"0 to 100": 50, "100 to 200": 21, "200 to 300": 11, "300 to 400": 10, "400 to 500": 2, "500 to 600": 2, "over 600": 4}, "percent_of_heat_by_branch": {"1": 12, "2": 23, "3": 15, "4": 2, "5": 2, "6": 2, "7 to 30": 44}, "modes_that_carry_the_most_heat": [{"branch": 3, "at": "q = (0, 0, 1/9)", "equivalent_wavevectors": 2, "frequency_cm-1": 49, "speed_km_per_s": 6.1, "lifetime_ps": 21, "percent_of_heat": 2.9}, {"branch": 2, "at": "q = (0, 1/9, 0)", "equivalent_wavevectors": 2, "frequency_cm-1": 25, "speed_km_per_s": 3.8, "lifetime_ps": 58, "percent_of_heat": 2.6}, {"branch": 3, "at": "q = (1/5, 0, −1/9)", "equivalent_wavevectors": 2, "frequency_cm-1": 47, "speed_km_per_s": 6.2, "lifetime_ps": 19, "percent_of_heat": 2.6}, {"branch": 3, "at": "q = (1/5, 0, 0)", "equivalent_wavevectors": 2, "frequency_cm-1": 55, "speed_km_per_s": 6.3, "lifetime_ps": 12, "percent_of_heat": 1.9}, {"branch": 2, "at": "q = (1/5, 0, 0)", "equivalent_wavevectors": 2, "frequency_cm-1": 29, "speed_km_per_s": 3.4, "lifetime_ps": 34, "percent_of_heat": 1.5}, {"branch": 3, "at": "q = (1/5, 1/9, 0)", "equivalent_wavevectors": 4, "frequency_cm-1": 68, "speed_km_per_s": 6.0, "lifetime_ps": 6.6, "percent_of_heat": 1.4}, {"branch": 2, "at": "q = (0, 1/9, 1/9)", "equivalent_wavevectors": 4, "frequency_cm-1": 36, "speed_km_per_s": 3.4, "lifetime_ps": 18, "percent_of_heat": 1.3}, {"branch": 2, "at": "q = (1/5, 1/9, −1/9)", "equivalent_wavevectors": 4, "frequency_cm-1": 36, "speed_km_per_s": 3.4, "lifetime_ps": 19, "percent_of_heat": 1.3}], "heat_capacity_weighted_anharmonic_linewidth_percent_of_frequency": 2.5, "cubic_forces_at_classical_thermal_displacements_percent_of_harmonic": 14, "four_phonon_percent_of_heat_carrying_phonons_scattering": 12, "tunnelling_percent_of_conductivity": 11}, "structure": {"cell": {"a": 9.792, "b": 5.763, "c": 5.744, "beta": 125.68}, "sites": [["Sr", "4a", 0, 0.2493, 0], ["Ta", "4a", 0.2479, 0.2666, 0.7511], ["O", "4a", 0.2151, 0.0046, 0.4352], ["O", "4a", 0.4929, 0.1993, 0.971], ["N", "4a", 0.267, 0.4959, 0.0048]], "relaxed_in": "r²SCAN", "starting_structure": "a calculated one from the Open Quantum Materials Database"}, "ground_state": {"method": "r²SCAN", "program": "dft", "energy_above_hull_meV_per_atom": 0, "magnetic_order": "none"}, "notes_on_the_results": {"notes": ["The conductivity would be 13% higher without four-phonon scattering, and 1% lower in the relaxation-time approximation.", "Our own correction for the longest sound waves, which phono3py's mesh samples poorly, gives 9% of the conductivity.", "The grains' walls are taken to scatter every phonon. The conductivity in grains includes 0.50 W/(m K) of tunnelling, which was calculated again with the walls' scattering added to the modes' widths. The values by axis within one grain include tunnelling.", "Tunnelling isn't calculated again for the mean values without four-phonon scattering and with one isotope of each element, but is held at 0.50 W/(m K).", "By the fitted force constants, the lowest optical mode at Γ is 58 cm⁻¹, with 74% of its kinetic energy on O (51% on O2 and 23% on O1) and 19% on N; and the lowest mode of the waves that double the cell, at the zone-boundary point q = (1, 0, 0), is 71 cm⁻¹, with 57% of its kinetic energy on Sr, 27% on O (26% on O1) and 13% on N. A mode can be low because its atoms are heavy, so these shares needn't show which atom is held most loosely.", "A separate calculation of its harmonic spectrum, by frozen waves, found no imaginary mode at its own wavevectors.", "The remaining notes are on the crystal's structure and ground state.", "The crystal's relaxation began in space group P1 with 10 atoms in the primitive cell, and ended within 0.03 Å of the higher symmetry of space group Cc."]}, "run_times": {"this_property": ["Drawing of randomly displaced supercells: 3 s on 4 vCPUs (AMD EPYC).", "r²SCAN single point, 60 runs: from 7 s (50 atoms, 9 k-points) to 18 s (50 atoms, 12 k-points) on 16 vCPUs (AMD EPYC), summing to 9.7 min.", "r²SCAN single point, 86 runs: from 9 s (30 atoms, 12 k-points) to 28 s (40 atoms, 12 k-points) on 4 vCPUs (AMD EPYC), summing to 28 min.", "r²SCAN DFPT permittivity and Born charges with their ground state (10 atoms, 5×5×5 k-mesh, further k-points of its own for the field's response): 61 s on 16 vCPUs (AMD EPYC).", "phono3py and FourPhonon, phonon Boltzmann transport with three-phonon scattering and randomly sampled four-phonon processes, after a fit of force constants to given forces (10 atoms, 810 three-phonon q-points): 6.8 min on 16 vCPUs (AMD EPYC).", "Together these used 6.5 vCPU-hours."]}}